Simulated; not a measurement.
{"formula": "Tl2Cu2USe4", "space_group": "C2/m", "property": "magnetic ground state among collinear orders", "method": {"name": "r²SCAN+rVV10", "program": "dft", "known_error": "On compounds of Ce, Yb and the actinides in our tests, it told rightly whether a magnet has a net moment or is an antiferromagnet in 29 of 41, and gave moments to 30 of 43 that have no magnetic order. Its competing phases and elements may have used any of our builds. Put on one zero, their energies agreed within 0.13 meV per atom in nine of ten, but about one magnetic run in fifty ended in another state."}, "notes": ["The moments are spins alone, and a site's is that within a sphere whose radius is about 0.4 of its atom's shortest bond.", "A label such as Se1 counts that element's sites, in the structure's order.", "The values with spin–orbit coupling rest on a further run, with no atom moved and the spins started along c. All the others leave it out. A small change in an actinide's spin doesn't show that the coupling matters little.", "A partly filled 5f shell has several states in r²SCAN, and a calculation can end in one that is up to 0.1 eV per atom above the lowest, with another gap and another ranking of the magnetic orders.", "The moments on uranium are the spins alone, without the orbital moment, which opposes the spin and is usually as large or larger. The real moments on uranium, and their order, may be quite different, or they may vanish.", "r²SCAN puts the filled 5f levels of uranium too high and the empty ones too low, so the real gap may be much wider than r²SCAN's.", "The ground state's two gaps alone don't show whether spin–orbit coupling has inverted the bands.", "With spin–orbit coupling a gap in r²SCAN+rVV10 is usually too narrow, unless the bands are inverted, so it needn't be nearer the real one than the gap without."], "caution": "Some of these results are doubtful; see the notes after them.", "values": {"magnetic_order": "ferromagnetic", "kind_of_order_is_decided_in_this_method": true, "net_moment_μB_per_formula_unit": 2.0, "magnetisation_T": 0.11, "site_moments_μB": {"Cu": -0.03, "U": 2.02, "Se1": -0.04, "Se2": -0.04}, "with_spin_orbit": {"sizes_of_spin_moments_μB": {"U": 1.86}, "net_spin_moment_μB_per_formula_unit": 1.88}, "without_it_on_the_same_k_points": {"sizes_of_spin_moments_μB": {"U": 2.02}, "net_spin_moment_μB_per_formula_unit": 2.0}, "list_of_orders": [{"order": "spins opposed in all of the U–U pairs at 4.06 Å, half at 7.61 Å and all at 7.88 Å", "energy_meV_per_magnetic_atom": -3.4}, {"order": "spins opposed in none of the U–U pairs at 4.06 Å, all at 7.61 Å and none at 7.88 Å", "energy_meV_per_magnetic_atom": -1.0}, {"order": "parallel spins", "energy_meV_per_magnetic_atom": 0}, {"order": "spins opposed in none of the U–U pairs at 4.06 Å, all at 7.61 Å and all at 7.88 Å", "energy_meV_per_magnetic_atom": 1.3}]}, "structure": {"cell": {"a": 14.67, "b": 4.058, "c": 7.881, "beta": 109.3}, "sites": [["Tl", "4i", 0.137, 0, 0.5671], ["Cu", "4i", 0.3158, 0, 0.0098], ["U", "2a", 0, 0, 0], ["Se", "4i", 0.2008, 0, 0.1808], ["Se", "4i", 0.4763, 0, 0.2369]], "relaxed_in": "r²SCAN+rVV10", "starting_structure": "a calculated one from the Alexandria database"}, "ground_state": {"method": "r²SCAN+rVV10", "program": "dft", "energy_above_hull_meV_per_atom": 1}, "notes_on_the_results": {"notes": ["By their coarse meshes of k-points, the list's energies can be several meV off.", "This is the lowest state found from seven collinear starts. The list's distances and energies, per U, are from rougher runs with fewer k-points, on the structure relaxed from parallel spins. With the two compared states relaxed and with the full k-points, the best other state lies 13.3 meV per U higher. The list leaves out further states, from +1.5 up. In the list, the state at +1.3 is a metal."]}}